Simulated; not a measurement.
{"formula": "BaSb2Se4", "space_group": "P2_1/c", "property": "point defect", "of": {"defect": "Te on Sb's site", "site": ["Sb", "4e", 0.0106, 0.5058, 0.3551]}, "method": {"name": "DD-RSH-CAM supercell at one k-point, with the atoms held where r²SCAN+rVV10 left them after a search in PBEsol, and corrected for its size", "program": "VASP 6.6.1, with our DFT code for the band gap and the permittivities, and pydefect 0.10.1 for the correction", "known_error": "Seventeen donors' levels were 0.19 eV from measured ones on average, but the six deeper than 0.1 eV were 0.4 off and the worst 1.7."}, "notes": ["Charges from +1 to −1 were calculated, in a supercell of 112 atoms whose images lie 12.5 Å apart. There, at one mean-value k-point, away from Γ, VASP relaxed 13 defect structures with PBEsol, and then, with r²SCAN+rVV10, the best at each charge that the defect held. A relaxation stops, often at its first step in the second functional, once it is predicted to gain under 4 meV more in the first or 8 meV in the second, and that gain is counted. One that runs out of steps may have up to 50 meV left. The size correction (after Kumagai and Oba) uses a static permittivity of 17 to 50 by axis. Of three sites it is on the one that is lowest at a charge of +1, by 0.04 and 0.17 eV in PBEsol. Its other charges were started only there, and on another site its levels may differ. Of the four sites that Sb has, only three were calculated.", "VASP then ran DD-RSH-CAM on four of the defect's structures and on the perfect cell, with the atoms held. Those are the states that were stable in r²SCAN or might become so, and the hybrid hasn't tested any other charge. The valence-band top is the perfect cell's highest level, moved by r²SCAN's step from its k-point to the true top, and the gap of 1.7 eV is DD-RSH-CAM's by our DFT code. These values leave out spin–orbit coupling, which narrows the ground state's gap by 0.07 eV. DD-RSH-CAM's share of exact exchange falls from 100% at short range to 10% at long range, which is the inverse of the crystal's electronic permittivity, and is half way between at 0.4 Å.", "Only the nearest neighbours are listed, so longer bonds may be left out.", "The remaining notes are on the crystal's structure and ground state.", "The gap in r²SCAN+rVV10 is typically 20 to 30% too narrow, by our tests."], "structure": {"cell": {"a": 8.572, "b": 20.863, "c": 12.495, "beta": 132.21}, "sites": [["Ba", "4e", 0.1572, 0.1913, 0.1053], ["Ba", "4e", 0.3378, 0.7039, 0.8951], ["Sb", "4e", 0.0106, 0.5058, 0.3551], ["Sb", "4e", 0.1611, 0.6224, 0.1422], ["Sb", "4e", 0.3773, 0.1108, 0.882], ["Sb", "4e", 0.3956, 0.0347, 0.5936], ["Se", "4e", 0.0168, 0.0362, 0.6654], ["Se", "4e", 0.1906, 0.6454, 0.3595], ["Se", "4e", 0.2017, 0.2172, 0.8564], ["Se", "4e", 0.2321, 0.1553, 0.5717], ["Se", "4e", 0.2343, 0.5879, 0.6787], ["Se", "4e", 0.3174, 0.7301, 0.1461], ["Se", "4e", 0.3643, 0.0584, 0.0695], ["Se", "4e", 0.3978, 0.0758, 0.3967]], "relaxed_in": "r²SCAN+rVV10", "starting_structure": "a measured one from the Crystallography Open Database"}, "values": {"host_band_gap_eV": 1.74, "stable_charges": [1, -1], "transition_levels": [{"charges": "+1/-1", "above_valence_band_eV": 1.0, "below_conduction_band_eV": 0.73}]}, "ground_state": {"method": "r²SCAN+rVV10", "program": "our DFT code", "energy_above_hull_meV_per_atom": 0, "magnetic_order": "none"}, "notes_on_the_results": {"notes": ["As the Fermi level rises through the gap, the defect's charge goes from +1 to −1. (+1/−1) lies 1.00 eV above the valence-band top and 0.73 eV below the conduction-band bottom. It takes more than one electron at once (negative U), and there the charge 0 lies 0.22 eV higher.", "Counting from the valence-band top, the study from r²SCAN+rVV10's energies, in HSE06's gap of 1.6 eV, has (+1/−1) at 0.90 eV. That puts (+1/−1) 0.74 eV below HSE06's conduction-band bottom.", "At a charge of +1, it has 4 Se at 2.52 to 3.06 Å, where Sb had 4 Se at 2.56 to 3.08 Å. At a charge of −1, it has 2 Se at 2.51 to 2.59 Å, where Sb had 4 Se at 2.56 to 3.08 Å (of which 2 Se are now 3.34 to 3.46 Å away), and lies 0.5 Å off the site, and one Se atom has moved 0.9 Å away from the defect's site."]}, "run_times": {"this_property": ["Our DFT code, r²SCAN DFPT permittivity and Born charges with their ground state (56 atoms, 12 k-points, further k-points of its own for the field's response): 9.8 min on 16 vCPUs (Intel Xeon).", "Our DFT code, RPA@r²SCAN dielectric matrix at one q-point with its ground state (56 atoms, 1 k-point, 6,904 empty bands, 100 eV screening cutoff): 32 min on 16 vCPUs (Intel Xeon).", "Our DFT code, DD-RSH-CAM single point (56 atoms, 4 k-points): 27 min on 32 vCPUs (Intel Xeon).", "Our DFT code, DD-RSH-CAM's screened stand-in single point with band energies (56 atoms, 4 k-points, bands at 3 k-points): 91 min on 32 vCPUs (Intel Xeon).", "Our DFT code, r²SCAN single point, 2 runs (56 atoms): 21 s (8 k-points) and 43 s (24 k-points) on 16 vCPUs (AMD EPYC).", "Our DFT code, r²SCAN single point with band energies, 6 runs (56 atoms, 8 k-points): from 32 s (bands at 11 k-points) to 1.9 min (bands at 53 k-points) on 16 vCPUs (AMD EPYC), summing to 7.0 min.", "Our DFT code, r²SCAN single point with band energies (56 atoms, 16 k-points, bands at 4 k-points): 3.2 min on 4 vCPUs (Intel Xeon).", "Our DFT code, HSE06 single point with band energies (56 atoms, 4 k-points, bands at 3 k-points): 95 min on 32 vCPUs (Intel Xeon).", "Our DFT code, r²SCAN DFPT Γ-point phonons, permittivity and Born charges with their ground state (56 atoms, 12 k-points, further k-points of its own for the field's response): 17 min on 16 vCPUs (AMD EPYC).", "Our DFT code, r²SCAN DFPT Γ-point phonons with their ground state (56 atoms, 36 k-points): 32 s on one H100 GPU.", "pydefect, finite-size charge corrections, 23 runs: 2 to 7 s each on 4 vCPUs (AMD EPYC), summing to 69 s.", "Its runs, timed or not, include those on the perfect crystal, and the semilocal search for the defect's structures."]}}